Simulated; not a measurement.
{"formula": "CaCrP2O7", "space_group": "P-1", "property": "orbital make-up of the electronic states", "method": {"name": "r²SCAN+U (U = 1 eV on Cr), with Löwdin's projections of the states", "program": "our DFT code", "known_error": "In our tests on eleven compounds of Cr to Ni, VASP's U, which acts on other orbitals than our DFT code's, gave the d states 1 to 9 points more of the valence edge, in one made the lowest empty state another band's, and moved the d states' centre up by up to 0.4 eV and the anion's p down by up to 0.6 in the five where those were compared, while another choice of orbitals often changes a share by 10 to 60% of itself."}, "notes": ["Our DFT code projects the states on free atoms' orbitals, made orthogonal by Löwdin's method, and our own script averages over energy, so counts and shares are approximate.", "A shell's centre is the mean energy of the middle 80% of its filled states, over all its element's atoms, and its marks are the means around their 10% and 90% points. Its count includes its share of the bonds, so a formally empty shell has one too.", "Energies are from the valence-band top, and states are counted down to −12 eV. A shell may have gaps between its marks, so its centre is a mean and needn't be a level. Weight in a distant band can pull a mark far out, and the centre too.", "The U lowers the filled states of the shell that it acts on and raises the empty ones, so these figures depend on its size.", "The shares of the highest filled and the lowest empty state are means over any states that are degenerate with them. Those within 0.3 eV can differ, since a flatter band nearby can outweigh that state.", "The rest of the states lies in shells that aren't named, such as most elements' outer s, or in no orbital, as between the atoms. Most metals' empty p shells aren't projected on, so their neighbours' counts and shares take in part of that weight.", "The empty d shell of Ca is projected on for the shares, and not for the counts.", "The d shell of Ca is wide enough to take in part of the neighbours' states, so its weight in the filled states can be too high.", "The remaining notes are on the crystal's structure and ground state.", "In our tests on oxides, the gap in r²SCAN with a U missed measured ones by 0.5 eV on average, and was about as often too wide as too narrow.", "r²SCAN+U can choose the wrong magnetic order, or give one to a crystal that really has none."], "caution": "Some of these results are doubtful; see the notes after them.", "values": {"filled_shells": {"Cr 3d": {"electrons_per_atom": 4.4, "centre_eV": -1.24, "lower_mark_eV": -5.4, "upper_mark_eV": -0.1}, "P 3p": {"electrons_per_atom": 1.1, "centre_eV": -7.13, "lower_mark_eV": -10.5, "upper_mark_eV": -4.4}, "O 2p": {"electrons_per_atom": 5.1, "centre_eV": -4.85, "lower_mark_eV": -8.2, "upper_mark_eV": -2.7}}, "shares_within_0.3_eV_of_the_valence_band_top_percent": {"Cr 3d": 78, "O 2p": 11, "P 3p": 1, "the rest": 10}, "shares_within_0.3_eV_of_the_conduction_band_bottom_percent": {"Cr 3d": 75, "O 2p": 12, "P 3p": 2, "the rest": 11}, "shares_of_the_highest_filled_state_percent": {"Cr 3d": 77, "O 2p": 13, "the rest": 9}, "shares_of_the_lowest_empty_state_percent": {"Cr 3d": 75, "O 2p": 10, "P 3p": 2, "Ca 3d": 1, "the rest": 12}}, "structure": {"cell": {"a": 5.913, "b": 6.526, "c": 7.538, "alpha": 81.3, "beta": 87.25, "gamma": 69.09}, "sites": [["Ca", "2i", 0.1953, 0.3244, 0.3355], ["Cr", "2i", 0.216, 0.8787, 0.8302], ["P", "2i", 0.2677, 0.7851, 0.3949], ["P", "2i", 0.3385, 0.3407, 0.8795], ["O", "2i", 0.114, 0.0084, 0.2898], ["O", "2i", 0.1228, 0.641, 0.4631], ["O", "2i", 0.1597, 0.5794, 0.8583], ["O", "2i", 0.2335, 0.1851, 0.8172], ["O", "2i", 0.4383, 0.647, 0.2475], ["O", "2i", 0.4181, 0.8176, 0.5365], ["O", "2i", 0.4424, 0.2676, 0.0703]], "relaxed_in": "r²SCAN+U (U = 1 eV on Cr)", "starting_structure": "a calculated one from the Alexandria database"}, "ground_state": {"method": "r²SCAN+U", "program": "our DFT code", "energy_above_hull_meV_per_atom": 15, "magnetic_order": "antiferromagnetic"}, "notes_on_the_results": {"notes": ["What a shell has below the lowest energy that is counted, as in the 2s bands of N, O and F, is left out, so its count can be short. That limit may run through a band here, so the marks and centres of P 3p may depend on it.", "The remaining notes are on the crystal's structure and ground state.", "The electrons with a U may settle in several states, and this is the lowest that a search found in this cell."]}, "run_times": {"this_property": ["Our DFT code, r²SCAN+U single point with density of states, 2 runs (44 atoms, 45 k-points, 420-point k-mesh for the density of states, spin-polarised): 3.7 to 7.3 min each on 16 vCPUs.", "Of these, the runs added for the analysis of the shells (methods run: r²SCAN+U) used 2.0 vCPU-hours.", "Of these, the runs added for the analysis of the band edges (methods run: r²SCAN+U) used 59 vCPU-minutes.", "A calculation may also rest on runs that weren't added for it."]}}